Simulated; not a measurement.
{"formula": "Ag4TiSe4", "space_group": "I-42m", "property": "Seebeck coefficient against doping and temperature", "of": {"carriers": "holes"}, "method": {"name": "Boltzmann equation at a constant relaxation time, on r²SCAN's bands with spin–orbit coupling and without rVV10", "program": "The DFT code and BoltzTraP2 26.3.1", "known_error": "In our only tests with gaps over 1 eV in r²SCAN, on three oxides and TiCoSb, whose gaps reach 2.2 eV, it fell short of all 14 measured coefficients, typically by a third."}, "notes": ["Each mass is that of one parabolic band with as many holes and the same conductivity or Seebeck coefficient. Those are of the holes alone, and count the undoped crystal's own among them.", "While one sign of carrier conducts, the coefficient depends on how the relaxation time changes with energy, and not on its length. The second set of values has scattering in proportion to the density of states, which in doped crystals missed measurements by more, nearly always falling short, and sometimes had the wrong sign.", "Doping only moves the Fermi level in the static crystal's bands, which is crude at 10²¹ per cm³. Phonon drag and polarons are left out, and whether the crystal can be so doped or so heated isn't calculated.", "The remaining notes are on the crystal's structure and ground state.", "r²SCAN+rVV10 puts Cu's and Ag's filled d levels too high, so such a compound's gap is typically 0.6 to 1.1 eV too narrow, and can close."], "caution": "Some of these results are doubtful; see the notes after them.", "structure": {"cell": {"a": 6.206, "c": 11.346}, "sites": [["Ag", "4c", 0, 0.5, 0], ["Ag", "4e", 0, 0, 0.2792], ["Ti", "2a", 0, 0, 0], ["Se", "8i", 0.226, 0.226, 0.1256]], "relaxed_in": "r²SCAN+rVV10", "starting_structure": "a calculated one, made by putting other elements into a structure from the Materials Project or the Crystallography Open Database and relaxing it with the learned potential PET-OMat"}, "values": {"net_doping_per_cm3": [1e+18, 1e+19, 1e+20, 1e+21], "seebeck_coefficient_microvolt_per_K": {"300 K": [603, 405, 210, 66], "600 K": [687, 489, 293, 125], "900 K": [722, 544, 347, 165]}, "seebeck_coefficient_with_scattering_by_density_of_states_microvolt_per_K": {"300 K": [579, 381, 188, 26], "600 K": [645, 447, 250, 69], "900 K": [668, 490, 293, 108]}, "seebeck_coefficient_by_axis_microvolt_per_K": {"a": {"300 K": [602, 404, 209, 60], "600 K": [681, 483, 287, 115], "900 K": [716, 535, 338, 155]}, "c": {"300 K": [null, null, 275, 192], "600 K": [855, 657, 460, 244], "900 K": [813, 667, 467, 249]}}, "conductivity_over_relaxation_time_1e18_per_ohm_m_s": {"300 K": [0.022, 0.22, 2.1, 17], "600 K": [0.019, 0.19, 1.9, 17], "900 K": [0.018, 0.17, 1.7, 15]}, "conductivity_over_relaxation_time_by_axis_1e18_per_ohm_m_s": {"a": {"300 K": [0.032, 0.32, 3.1, 25], "600 K": [0.028, 0.28, 2.7, 23], "900 K": [0.025, 0.24, 2.3, 21]}, "c": {"300 K": [null, null, 0.077, 2.1], "600 K": [0.0019, 0.019, 0.2, 3.8], "900 K": [0.0036, 0.034, 0.35, 4.8]}}, "undoped_seebeck_coefficient_microvolt_per_K": {"600 K": 296, "900 K": 335}, "undoped_seebeck_coefficient_with_scattering_by_density_of_states_microvolt_per_K": {"600 K": 175, "900 K": 281}, "undoped_seebeck_coefficient_by_axis_microvolt_per_K": {"a": {"600 K": 379, "900 K": 379}, "c": {"600 K": -612, "900 K": -52}}, "undoped_conductivity_over_relaxation_time_1e18_per_ohm_m_s": {"600 K": 3.5e-05, "900 K": 0.0038}, "undoped_conductivity_over_relaxation_time_by_axis_1e18_per_ohm_m_s": {"a": {"600 K": 4.8e-05, "900 K": 0.0051}, "c": {"600 K": 8.7e-06, "900 K": 0.0012}}, "undoped_carriers_of_each_sign_per_cm3": {"600 K": 1100000000000000.0, "900 K": 1.5e+17}, "fermi_level_below_the_valence_band_top_eV": {"300 K": [-0.12, -0.06, 0.0, 0.14], "600 K": [-0.3, -0.18, -0.05, 0.12], "900 K": [-0.49, -0.31, -0.13, 0.09]}, "conductivity_mass_in_electron_masses": {"300 K": [1.3, 1.3, 1.3, 1.6], "600 K": [1.5, 1.5, 1.5, 1.7], "900 K": [1.7, 1.7, 1.7, 1.8]}, "seebeck_mass_in_electron_masses": {"300 K": [2.3, 2.3, 2.2, 2.2], "600 K": [2.2, 2.2, 2.2, 2.4], "900 K": [2.3, 2.3, 2.3, 2.3]}, "highest_power_factor_over_relaxation_time_1e10_W_per_m_K2_s": {"300 K": 9.8, "600 K": 26, "900 K": 42}, "doping_at_that_power_factor_per_cm3": {"300 K": 2e+20, "600 K": 1e+21, "900 K": 1e+21}, "seebeck_coefficient_at_that_power_factor_microvolt_per_K": {"300 K": 166, "600 K": 125, "900 K": 165}, "gap_of_these_bands_eV": 1.28}, "ground_state": {"method": "r²SCAN+rVV10", "program": "dft", "energy_above_hull_meV_per_atom": 61, "magnetic_order": "none"}, "notes_on_the_results": {"notes": ["The undoped crystal's own electrons and holes change the coefficient by 10 μV/K or more up to 10¹⁸ per cm³ at 900 K, and the second set's often at heavier doping and lower temperature too. Those values hang on the gap, and on giving electrons and holes the same relaxation time. r²SCAN usually makes a gap too narrow. HSE06 gives these bands a gap of 1.92 eV.", "The bands have a gap of 1.28 eV, against a gap of 1.30 eV without spin–orbit coupling.", "Within 0.3 eV of their top, the valence bands have maxima at the zone-boundary point k = (0.5, 0.5, 0) (2 valleys, in one spin–orbit branch), at the zone-boundary point k = (0.5, 0.5, 0) (one valley, in one spin–orbit branch, 0.01 eV lower) and at the zone-boundary point k = (0.5, 0.5, 0) (2 valleys, 0.13 eV lower). Here k is in the reciprocal axes of the conventional cell. Valleys with a barrier of under 15 meV between them count as one. Where the coupling parts the spins, a valley that is named for a point may lie beside it. Where two bands cross, the interpolation can make the crossing look like a valley.", "The sums count the calculated bands' states within 1.2 eV of the band edges, with BoltzTraP2's limit on the Fermi function's argument (fd._FD_XMAX) set to 60. For the second set, our script finds the mean squared velocity at each energy in bins of 0.005 meV, on up to eight randomly shifted k-meshes.", "BoltzTraP2 interpolated the bands from 115 k-points that symmetry leaves distinct, and misses further points near the edges by about 1 meV. As a check, the sums were repeated with those further points in the interpolation, with other random shifts. That changes the given tables of Seebeck coefficients and conductivities by 10% or less, with a coefficient's size taken as at least 86 μV/K and at most 500. Any that it changes by over 10%, or doesn't give, is null, as is an axis's coefficient wherever its conductivity is. So is any mass or power factor that rests on one, or itself changes by over 10%, or whose best doping isn't settled.", "The undoped values hang on the gap, and the coefficient above all on the assumption that electrons and holes have the same relaxation time. At 600 K they hold only for a perfect crystal, since a real one's defects can outnumber so few carriers. At 300 K so few carriers cross the gap that they aren't given.", "The values without an axis are for grains of all orientations side by side. It can conduct under 5% as well along c as it does at best, so the coefficient there is of little use, and a few carriers of the other sign can set it.", "The highest power factor is sought among the dopings of 10¹⁷ to 10²¹ per cm³ that give the coefficient the carriers' own sign, and leave the Fermi level within 0.5 eV of the gap. At 600 and 900 K it is still rising at one of those limits."]}, "run_times": {"this_property": ["r²SCAN single point, 2 runs (9 atoms): 9 s (75 k-points) and 13 s (200 k-points) on 4 vCPUs (AMD EPYC).", "r²SCAN single point with band energies, 2 runs (9 atoms, 75 k-points): 20 s (bands at 50 k-points) and 21 s (bands at 40 k-points) on 4 vCPUs (AMD EPYC).", "r²SCAN+SOC single point with band energies, 3 runs (9 atoms, 75 k-points): from 12 s (bands at 25 k-points) to 47 s (bands at 103 k-points) on 16 vCPUs, summing to 84 s.", "BoltzTraP2, band interpolation and Boltzmann transport, 2 runs (9 atoms, 20 bands): 47 s (115 irreducible k-points) and 49 s (155 irreducible k-points) on 4 vCPUs (Intel Xeon).", "BoltzTraP2, band interpolation and search for valleys (9 atoms, 20 bands, 115 irreducible k-points): 3 s on 4 vCPUs (AMD EPYC).", "Together these used 33 vCPU-minutes."]}}